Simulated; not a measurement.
{"formula": "K3NpSb3Se8", "space_group": "R-3m", "property": "magnetic ground state among collinear orders", "method": {"name": "r²SCAN+rVV10", "program": "dft", "known_error": "On compounds of Ce, Yb and the actinides in our tests, it told rightly whether a magnet has a net moment or is an antiferromagnet in 29 of 41, and gave moments to 30 of 43 that have no magnetic order."}, "notes": ["The moments are spins alone, and a site's is that within a sphere whose radius is about 0.4 of its atom's shortest bond.", "A label such as Se2 counts that element's sites, in the structure's order.", "A partly filled 5f shell has several states in r²SCAN, and a calculation can end in one that is up to 0.1 eV per atom above the lowest, with another gap and another ranking of the magnetic orders.", "The moments on neptunium are the spins alone, without the orbital moment, which opposes the spin and is usually as large or larger. The real moments on neptunium, and their order, may be quite different, or they may vanish.", "r²SCAN puts the filled 5f levels of neptunium too high and the empty ones too low, so the real gap may be much wider than r²SCAN's.", "The ground state leaves out spin–orbit coupling, which may narrow its gap."], "caution": "Some of these results are doubtful; see the notes after them.", "structure": {"cell": {"a": 8.308, "c": 23.092}, "sites": [["K", "9d", 0.5, 0, 0.5], ["Np", "3a", 0, 0, 0], ["Sb", "9e", 0.5, 0, 0], ["Se", "6c", 0, 0, 0.2633], ["Se", "18h", 0.164, 0.836, 0.0678]], "relaxed_in": "r²SCAN+rVV10", "starting_structure": "a calculated one from the Alexandria database"}, "values": {"magnetic_order": "antiferromagnetic", "kind_of_order_is_decided_in_this_method": true, "net_moment_μB_per_formula_unit": 0.0, "site_moments_μB": {"Np": [3.07, -3.07], "Se2": [0.04, -0.04]}, "list_of_orders": [{"order": "the ground state's order (spins opposed in 2/3 of the Np–Np pairs at 8.31 Å and 2/3 at 9.07 Å)", "energy_meV_per_magnetic_atom": -1.6}, {"order": "spins opposed in 2/3 of the Np–Np pairs at 8.31 Å and 1/3 at 9.07 Å", "energy_meV_per_magnetic_atom": -1.5}, {"order": "spins opposed in none of the Np–Np pairs at 8.31 Å and all at 9.07 Å", "energy_meV_per_magnetic_atom": -0.2}, {"order": "parallel spins", "energy_meV_per_magnetic_atom": 0}]}, "ground_state": {"method": "r²SCAN+rVV10", "program": "dft", "energy_above_hull_meV_per_atom": null}, "notes_on_the_results": {"notes": ["By their coarse meshes of k-points, the list's energies can be several meV off.", "Spins are opposed in 2/3 of the Np–Np pairs at 8.31 Å and in 2/3 at 9.07 Å. The spins form alternating (012) layers, 6.1 Å apart. With its spins parallel, the net moment is 3.00 μB per formula unit, which counts the spin outside the spheres too. The spins lie 8.3 Å or more apart and hardly couple, so they would be paramagnetic at all but the lowest temperatures.", "This is the lowest state found from four collinear starts. The list's distances and energies, per Np, are from rougher runs with fewer k-points, on the structure relaxed from parallel spins. With the full k-points, and relaxed only where that promised a gain, this state lies 1.5 meV per Np below parallel spins. Relaxing this order promised next to no gain, so its structure is the one to which the parallel start relaxed.", "The f electrons can settle in several states here, and a plain start needn't reach the lowest. So after a first relaxation and search of the magnetic orders, the DFT code searched for it, on coarse settings and with no symmetry imposed. The r²SCAN+rVV10 structure and order were then found again, starting from that search's orbitals. A lower state may still exist, as in a larger cell. The starts and orders that this record tells of are the second search's. Each search of the orbitals was also tried with a negligible U, of 10⁻⁶ eV, which can change where it ends. The crystal isn't compared with competing phases, since their orbitals weren't searched in that way. The ground state wasn't run with spin–orbit coupling, since such a run can't be started from chosen orbitals here."]}}